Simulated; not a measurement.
{"material": "amorphous Hf₈₉Al₁₁ oxide", "nominal_atomic_percent": {"Al": 3.74, "Hf": 30.22, "O": 66.04}, "how_its_cells_were_made": "The learned potential PET-MAD-S 1.6 cooled 6 melts of about 101 atoms (starting temperature 4000 to 4500 K) at 91 to 260 K/ps, with its pressure corrected to DFT's, to 45% of their starting temperature, and then to 300 K in a few ps. VASP, in r²SCAN+rVV10 without spin, then relaxed each glass's atoms and volume at 0 K. Springs kept the hot anions from pairing. So fast a quench leaves more disorder than a real glass has, and the composition may really crystallise or unmix.", "cell": "Number 5 of 6. One cell's values scatter about the glass's.", "atoms_in_the_cell": {"Al": 4, "Hf": 31, "O": 68}, "structure": {"method": "A learned potential's quench, last relaxed in r²SCAN+rVV10 by our DFT code.", "cubic_cell_side_angstrom": 10.705, "positions_angstrom": {"Al": [[0.69, 9.21, 2.58], [7.25, 0.53, 5.02], [8.7, 3.41, 1.75], [5.23, 4.88, 5.82]], "Hf": [[2.93, 3.37, 5.48], [3.09, 8.86, 7.12], [7.02, 5.79, 2.93], [4.43, 5.33, 0.83], [2.02, 1.07, 8.34], [3.97, 1.59, 0.6], [5.79, 7.49, 9.15], [7.79, 2.87, 7.49], [6.01, 2.6, 3.35], [7.81, 5.15, 9.87], [2.72, 9.25, 10.56], [7.62, 1.16, 10.67], [1.63, 1.49, 3.15], [0.13, 1.39, 0.35], [4.01, 10.36, 4.47], [0.16, 3.69, 7.77], [0.27, 6.48, 5.33], [5.38, 0.42, 8.15], [9.44, 3.07, 4.68], [3.5, 7.05, 3.66], [5.02, 3.62, 8.84], [10.58, 7.84, 8.4], [1.31, 6.33, 0.07], [1.0, 4.74, 2.73], [5.63, 8.73, 1.49], [0.23, 10.39, 5.47], [7.85, 6.16, 6.4], [8.12, 9.71, 7.48], [8.63, 8.48, 4.07], [2.57, 5.92, 7.88], [8.74, 8.76, 0.42]], "O": [[5.89, 0.4, 3.97], [4.33, 10.38, 6.45], [5.14, 6.69, 2.25], [7.18, 7.94, 2.83], [8.08, 5.05, 1.14], [5.76, 2.29, 7.51], [9.71, 8.65, 2.22], [5.7, 5.48, 9.85], [3.07, 5.5, 9.85], [3.78, 5.61, 4.98], [4.94, 3.32, 5.01], [5.61, 4.38, 2.39], [6.76, 0.14, 6.58], [8.89, 8.8, 9.09], [4.39, 1.84, 2.46], [4.04, 10.26, 0.93], [10.23, 7.33, 10.38], [9.08, 4.2, 8.61], [10.63, 4.7, 4.41], [1.71, 10.4, 6.84], [0.2, 5.05, 0.96], [0.03, 8.61, 4.51], [0.65, 2.35, 9.21], [1.53, 7.47, 6.8], [6.42, 5.87, 4.88], [6.31, 9.31, 8.57], [6.98, 3.33, 9.5], [10.12, 9.52, 7.11], [3.41, 8.41, 5.19], [7.05, 7.54, 0.17], [7.72, 8.26, 6.03], [10.33, 2.96, 2.56], [8.98, 6.58, 4.47], [0.43, 0.21, 2.03], [8.8, 10.42, 4.83], [1.51, 6.6, 3.71], [9.78, 6.68, 7.0], [7.09, 10.02, 0.93], [3.65, 1.98, 8.95], [4.5, 3.47, 0.16], [5.65, 1.05, 10.13], [9.19, 2.59, 0.22], [1.39, 4.91, 6.42], [0.77, 5.56, 8.83], [2.22, 3.47, 3.6], [8.04, 4.01, 3.39], [2.01, 2.03, 1.13], [4.39, 8.89, 3.06], [9.71, 2.27, 6.77], [7.49, 6.62, 8.4], [1.89, 10.15, 3.78], [3.89, 4.44, 7.25], [1.38, 0.0, 10.03], [6.44, 4.66, 7.16], [1.79, 2.51, 6.94], [2.67, 5.71, 1.74], [7.93, 0.98, 8.58], [1.66, 8.29, 1.32], [4.42, 7.88, 10.68], [3.56, 10.08, 8.78], [0.2, 1.52, 4.61], [1.88, 7.92, 9.17], [3.02, 1.43, 4.76], [4.23, 7.26, 7.79], [7.33, 2.13, 1.81], [8.77, 4.37, 6.12], [9.36, 0.0, 0.09], [7.55, 2.22, 5.02]]}}, "density": {"method": "The volume that VASP's r²SCAN+rVV10 gave after the learned potential's quench.", "known_error": "It was 4% from the measured density (root mean square) in 45 oxide glasses and dense films.", "g_per_cm3": 9.11}, "thermal_conductivity": {"method": "Calculated by the harmonic theory of Allen and Feldman, in r²SCAN+rVV10 without spin, by our plane-wave PAW DFT code. That relaxed the cell's atoms again at its volume, to 0.003 eV/Å, and found its force constants by perturbation theory, at 500 eV and Γ. They were interpolated to 4×4×4 wavevectors, with the long-ranged forces of the Born charges. A mode's diffusivity sums its couplings to the others by the heat flux, and we gave that sum's delta function a Gaussian's standard deviation of 1.1 meV, which is four spacings of the lower half of the modes. The modes have Bose–Einstein statistics, and the structure is frozen at every temperature. Anharmonicity, the long free paths of sound waves, any electrons' heat and a film's interfaces are left out.", "known_error": "It usually reads low, and it failed its check on films. For about 55 bulk oxide glasses at room temperature, it gave a median 0.8 of the measured value, and 0.65 to 1.1 for eight in ten. About a quarter of those were measured as diffusivities, which we multiplied by our own heat capacities. For 19 oxide and nitride films the median was 0.8 too, but that range was 0.5 to 1.6, and it predicted the changes between one laboratory's films no better than assuming none. In–Zn and In–Ga–Zn oxides read 0.45 to 0.75, and no oxide of Hf or Zr could be checked. Other temperatures are nearly unchecked, and the cold values can be much lower still, as Si₃N₄'s was at 100 K.", "at_300_k_w_per_m_k": 0.882, "along_x_y_and_z_at_300_k_w_per_m_k": [0.898, 0.866, 0.883], "by_temperature_w_per_m_k": {"100 K": 0.429, "150 K": 0.594, "200 K": 0.721, "250 K": 0.814, "300 K": 0.882, "400 K": 0.968, "500 K": 1.02, "600 K": 1.05}}, "dielectric_response": {"method": "Perturbation theory in r²SCAN+rVV10 by our DFT code, on a shifted 2×2×2 mesh, with the ions' part from the harmonic modes at Γ. One soft mode can dominate that part in a cell.", "known_error": "These weren't themselves checked against measurements. In 356 oxide cells both constants were a median 2% above those of a method in VASP, whose static constant erred by about 25% against measured oxides. That one was 1.6 to 1.8 times too high for five of nine films with much La or Zr, and only 0.4 to 0.6 of the four highest measured constants, those of Nb₂O₅, SrTa₂O₆, LaLuO₃ and a bismuth borate.", "electronic_dielectric_constant": 4.32, "static_dielectric_constant": 19.3, "mean_born_charges_e": {"Al": 2.98, "Hf": 4.99, "O": -2.45}}, "notes_on_the_results": {"remarks": ["1 of the 6 melts showed Bragg peaks at first, and ended amorphous only when cooled again, faster."]}, "run_times": ["r²SCAN+rVV10 relaxation, perturbation theory with a field and Allen–Feldman sums in our DFT code (103 atoms): 852 s on 16 vCPUs (AMD EPYC)."]}